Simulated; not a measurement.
{"formula": "Cd2ZnTe3", "space_group": "Cc", "property": "band gap under pressure", "method": {"name": "r²SCAN+rVV10, from cells of slightly less and more volume with the shape and atoms relaxed, at 0 K", "program": "dft", "known_error": "In our tests of r²SCAN on nine mostly stiff crystals without moments, the gap's dE/d ln V was on average 1.0 eV from the measured one and its dE/dP 7 meV per GPa, though a soft crystal's error per GPa can be many times that."}, "notes": ["The slopes leave out spin–orbit coupling, which can change them.", "The remaining notes are on the crystal's structure and ground state.", "The gap in r²SCAN+rVV10 is typically 20 to 30% too narrow, by our tests.", "With spin–orbit coupling a gap in r²SCAN+rVV10 is usually too narrow, so it needn't be nearer the real one than the gap without."], "structure": {"cell": {"a": 7.791, "b": 13.542, "c": 7.771, "beta": 109.16}, "sites": [["Cd", "4a", 0, 0.0845, 0], ["Cd", "4a", 0.0022, 0.2542, 0.4994], ["Zn", "4a", 0.0006, 0.4203, 0.9987], ["Te", "4a", 0.1166, 0.4253, 0.3602], ["Te", "4a", 0.1208, 0.2601, 0.8823], ["Te", "4a", 0.1423, 0.0843, 0.3832]], "relaxed_in": "r²SCAN+rVV10", "starting_structure": "a calculated one from the Alexandria database"}, "values": {"gap_slope_with_pressure_meV_per_GPa": 80.7, "gap_slope_with_log_volume_eV": -3.68, "least_direct_gap_slope_with_log_volume_eV": -3.68, "hydrostatic_bulk_modulus_GPa": 45.6}, "ground_state": {"method": "r²SCAN+rVV10", "program": "dft", "energy_above_hull_meV_per_atom": 4, "band_gap_eV": 1.34, "band_gap_with_spin_orbit_eV": 1.08, "magnetic_order": "none"}, "notes_on_the_results": {"notes": ["With 2% less and more volume (steps of 0.02 in ln V), and the shape and atoms relaxed, the pressure changes by +0.95 and −0.87 GPa, which is a bulk modulus of 45.6 GPa. Each 1% of volume changes a by 0.34%, b by 0.33% and c by 0.34%, and the angles too.", "The r²SCAN+rVV10 gap changes by +74 meV when squeezed and by −73 meV when stretched, so dE/d ln V is −3.68 eV and dE/dP is 80.7 meV per GPa.", "The gap stays direct, so the least direct gap has nearly the same slope."]}, "run_times": {"this_property": ["r²SCAN+rVV10 relaxation in a fixed cell, 7 runs (12 atoms, 108 k-points): from 17 s (1 step) to 76 s (3 steps) on 16 vCPUs, summing to 4.2 min.", "r²SCAN+rVV10 single point with band energies, 3 runs (12 atoms, 3×3×3 k-mesh): from 14 s (bands at 48 k-points) to 15 s (bands at 43 k-points) on 16 vCPUs (AMD EPYC), summing to 43 s.", "Together these used 79 vCPU-minutes."]}}